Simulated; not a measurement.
{"formula": "ZnGeAs2", "space_group": "I-42d", "property": "relaxed structure and ground state", "method": {"name": "optB86b-vdW", "program": "VASP 6.6.1", "in_general": "The crystal is relaxed with density functional theory in VASP, a plane-wave PAW code, using optB86b-vdW, a nonlocal van der Waals functional, with spin. DFT starts from a learned potential's guess (PET-MAD or PET-OMat) where that lies near the starting structure, and from the starting structure too where the guess goes far. A few collinear magnetic orders are tried wherever a moment survives, and the relaxation keeps the starting symmetry unless such an order lowers it. All this is at 0 K, for perfectly ordered crystals, without zero-point energy, spin–orbit coupling or a Hubbard U. VASP gives the energies, forces and stresses, and our own optimiser moves the atoms and the cell, with the stress corrected for the finite cutoff."}, "values": {"volume_Å3_per_atom": 22.87, "density_g_per_cm3": 5.22, "formation_energy_eV_per_atom": -0.145, "band_gap_eV": 0.0, "magnetic_order": "none"}, "structure": {"cell": {"a": 5.7, "c": 11.265}, "sites": [["Zn", "4a", 0, 0, 0], ["Ge", "4b", 0, 0, 0.5], ["As", "8d", 0.2493, 0.25, 0.125]], "relaxed_in": "optB86b-vdW", "starting_structure": "a measured one from the Crystallography Open Database", "before_relaxation": {"space_group": "I-42d", "cell": {"a": 5.67, "c": 11.15}, "sites": [["Zn", "4a", 0, 0, 0], ["Ge", "4b", 0, 0, 0.5], ["As", "8d", 0.264, 0.25, 0.125]]}}, "measured": ["Measured at an unlisted temperature: a = 5.670 Å and c = 11.150 Å (Pfister, Acta Crystallographica 11, 221, 1958; COD 2310650). The relaxed volume is 2.1% larger. In the measured cell, the relaxed fractional coordinates put every atom within 0.09 Å of its measured place."], "notes_on_the_results": {"notes": ["Relaxed ZnGeAs₂: space group I-42d, 8 atoms in the primitive cell, 22.87 Å³ per atom, 5.22 g/cm³", "Neighbours: Zn has 4 As at 2.46 Å [ZnAs₄ tetrahedron]. Ge has 4 As at 2.46 Å [GeAs₄ tetrahedron]. As has 2 Zn at 2.46 Å and 2 Ge at 2.46 Å.", "Formation energy: −0.145 eV per atom, from hcp Zn (space group P6_3/mmc), Ge (space group Fd-3m) and grey As (space group R-3m).", "Magnetism: no moments survive from a start with parallel spins.", "Band gap (optB86b-vdW): none, or under 0.05 eV, as the valence and conduction bands touch or nearly do. They are at most 0.03 eV apart, and the search goes no further. The density of states at the Fermi level, averaged over about 0.1 eV, is under 0.02 per eV per atom."]}, "run_times": {"this_calculation": ["VASP, optB86b-vdW single point, 2 runs (8 atoms): 46 s (32 k-points, spin-polarised, light settings) and 73 s (245 k-points) on 16 vCPUs (AMD EPYC).", "The learned potential PET-OMat, finite-difference Hessian to precondition DFT's relaxation (8 atoms): 10 s on 4 vCPUs (AMD EPYC).", "VASP, optB86b-vdW relaxation (8 atoms, 147 k-points, 3 steps): 3.1 min on 16 vCPUs (Intel Xeon).", "VASP, optB86b-vdW single point with band energies (8 atoms, 245 k-points, bands at 243 k-points): 7.9 min on 16 vCPUs (Intel Xeon).", "Together these used 3.5 vCPU-hours."]}}